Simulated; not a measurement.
{"material": "amorphous Sr₀.₈Al₀.₂O₀.₆₇N₀.₂₉ on GaAs", "family": "amorphous insulators on silicon, germanium and other cubic channels", "design": {"channel": "GaAs", "host": "Sr", "guest": "Al", "share": 0.2, "nitrogen": 0.3}, "what": "one periodic stack of amorphous Sr₀.₈Al₀.₂O₀.₆₇N₀.₂₉ and GaAs(001), with two interfaces", "formula": "Al14Ga48Sr56As40N24O53", "method": "A stack is periodic, with two abrupt interfaces on GaAs(001), and has no native oxide, interlayer, hydrogen or fixed charge. Both of the channel's faces end in Ga. The insulator has just enough extra anions to take the electrons of the faces' cut bonds. The insulator was melted and quenched between the faces by the learned potential PET-MAD, with every mass set to 25 u, under restraints that keep the channel whole, its back bonds free of anions, the anions apart and the film unpolarised. Then r²SCAN relaxed it for up to about eight steps at one k-point, with the channel's inner planes held, and lined up the two sides by the potentials at their atoms. The insulator's edges are medians over 5 cells of the glass alone, which PET-MAD quenched and r²SCAN relaxed. They are from PBE0 with 1/ε∞ of exact exchange, in one snapshot of PET-MAD's zero-point and 300 K vibrations. The channel's edges are HSE06's at r²SCAN's lattice, with the valence edge raised as spin–orbit coupling raises r²SCAN's. The code is our DFT code, but for the channel's lattice and spin–orbit shift and the glass's ε∞, which are VASP's.", "check_against_measurements": {"summary": "This method failed its check, against internal photoemission from one group on 12 channels and photoemission from seven groups on silicon. Between channels, a change in the insulator's conduction edge over the channel's valence edge was 0.68 eV off (root mean square), where 0.5 was allowed and predicting no change gives 0.70. A change of insulator was 0.69 eV off for electrons, against 0.64, and 0.87 for holes, against 0.92. Without silica, both were about twice as far off as predicting no change. Against internal photoemission, the conduction edges of insulators other than silica lay 0.5 eV too low on silicon, on average, and 0.5 eV too high on germanium. Barriers for holes were 0.7 eV too high on average, and Al₂O₃'s and HfO₂'s on silicon 0.9 to 2.3 eV too high. Nine of the alloy channels weren't compared, SiGe among them. The channel's gap, which the barrier for electrons subtracts, is unchecked, as are the density, the permittivity and the bonds.", "properties": {}}, "caveats": ["The potential feels no long-range field, and it sets where the ions near the interface end up, and so the interface's dipole. Melting eight pairs again in r²SCAN moved their mean barriers by up to 0.7 eV, and the standard errors leave that out.", "A stack has a gap if r²SCAN gives it over 0.3 eV at its one k-point. The others are averaged in, and the mean is unsound if they are the majority.", "By our own rule, a cell is partly crystallised if its cations' strongest Bragg peak is over half a perfect crystal's. Glassy ones have 0.15 to 0.4 of it, and some lie between.", "The hybrid's gaps of these glasses can miss those of real films by about 2 eV either way. Silica's is 9.9 eV against a measured 8.9 (Afanas'ev and Stesmans, 2000)."], "this_stack": {"electron_barrier_ev": 0.578, "hole_barrier_ev": 1.034, "r2scan_gap_at_one_k_point_ev": 0.678}, "mean_of_all_stacks": {"electron_barrier_ev": null, "hole_barrier_ev": null, "percent_with_a_gap": 10.0}, "partly_crystallised": false, "strongest_bragg_peak_of_the_cations": 0.254, "mean_atom_of_the_channel_faces": {"bonds_to_insulator_anions": 1.812, "bonds_to_insulator_cations": 0.0, "bonds_along_the_face": 0.0, "share_with_under_four_bonds": 0.188}, "largest_force_left_ev_angstrom": 0.053, "quench_ps": 13.8, "structure_from_learned_potential": {"lattice_angstrom": [[11.336, 0.0, 0.0], [0.0, 11.336, 0.0], [0.0, 0.0, 38.541]], "sites_fractional": [["Ga", 0.9504, 0.9741, 0.3751], ["Ga", 0.2474, 0.2512, 0.3545], ["Ga", 0.9463, 0.4669, 0.372], ["Ga", 0.2977, 0.7787, 0.3778], ["Ga", 0.4736, 0.9574, 0.3566], ["Ga", 0.7428, 0.2587, 0.3691], ["Ga", 0.5381, 0.5467, 0.3704], ["Ga", 0.7488, 0.7496, 0.372], ["As", 0.1122, 0.3839, 0.33], ["As", 0.3801, 0.1206, 0.3265], ["As", 0.1255, 0.8755, 0.3386], ["As", 0.3757, 0.6303, 0.3349], ["As", 0.6203, 0.3841, 0.3319], ["As", 0.8667, 0.1213, 0.3336], ["As", 0.6334, 0.8683, 0.3278], ["As", 0.876, 0.6246, 0.3325], ["Ga", 0.9938, 0.2445, 0.2946], ["Ga", 0.2395, 0.9913, 0.2944], ["Ga", 0.006, 0.7502, 0.2969], ["Ga", 0.2514, 0.504, 0.2946], ["Ga", 0.5076, 0.2587, 0.2931], ["Ga", 0.7524, 0.0027, 0.2934], ["Ga", 0.4972, 0.747, 0.2937], ["Ga", 0.7506, 0.5007, 0.2949], ["As", 0.125, 0.125, 0.2574], ["As", 0.375, 0.375, 0.2574], ["As", 0.125, 0.625, 0.2574], ["As", 0.375, 0.875, 0.2574], ["As", 0.625, 0.125, 0.2574], ["As", 0.875, 0.375, 0.2574], ["As", 0.625, 0.625, 0.2574], ["As", 0.875, 0.875, 0.2574], ["Ga", 0.0, 0.0, 0.2206], ["Ga", 0.25, 0.25, 0.2206], ["Ga", 0.0, 0.5, 0.2206], ["Ga", 0.25, 0.75, 0.2206], ["Ga", 0.5, 0.0, 0.2206], ["Ga", 0.75, 0.25, 0.2206], ["Ga", 0.5, 0.5, 0.2206], ["Ga", 0.75, 0.75, 0.2206], ["As", 0.125, 0.375, 0.1838], ["As", 0.375, 0.125, 0.1838], ["As", 0.125, 0.875, 0.1838], ["As", 0.375, 0.625, 0.1838], ["As", 0.625, 0.375, 0.1838], ["As", 0.875, 0.125, 0.1838], ["As", 0.625, 0.875, 0.1838], ["As", 0.875, 0.625, 0.1838], ["Ga", 0.0, 0.25, 0.1471], ["Ga", 0.25, 0.0, 0.1471], ["Ga", 0.0, 0.75, 0.1471], ["Ga", 0.25, 0.5, 0.1471], ["Ga", 0.5, 0.25, 0.1471], ["Ga", 0.75, 0.0, 0.1471], ["Ga", 0.5, 0.75, 0.1471], ["Ga", 0.75, 0.5, 0.1471], ["As", 0.125, 0.125, 0.1103], ["As", 0.375, 0.375, 0.1103], ["As", 0.125, 0.625, 0.1103], ["As", 0.375, 0.875, 0.1103], ["As", 0.625, 0.125, 0.1103], ["As", 0.875, 0.375, 0.1103], ["As", 0.625, 0.625, 0.1103], ["As", 0.875, 0.875, 0.1103], ["Ga", 0.9951, 0.9995, 0.0725], ["Ga", 0.251, 0.2507, 0.0747], ["Ga", 0.0026, 0.4982, 0.0728], ["Ga", 0.2499, 0.7507, 0.0721], ["Ga", 0.5006, 0.9965, 0.0738], ["Ga", 0.756, 0.2466, 0.0735], ["Ga", 0.4955, 0.51, 0.0722], ["Ga", 0.7469, 0.7511, 0.071], ["As", 0.1305, 0.3707, 0.0371], ["As", 0.3682, 0.1221, 0.0385], ["As", 0.121, 0.8751, 0.0353], ["As", 0.3754, 0.638, 0.0315], ["As", 0.6385, 0.3877, 0.0369], ["As", 0.8746, 0.1232, 0.034], ["As", 0.6067, 0.8718, 0.0331], ["As", 0.8781, 0.6147, 0.033], ["Ga", 0.026, 0.245, 0.995], ["Ga", 0.2287, 0.0092, 0.9949], ["Ga", 0.0224, 0.7277, 0.9958], ["Ga", 0.2402, 0.506, 0.9997], ["Ga", 0.5409, 0.2188, 0.0153], ["Ga", 0.7022, 0.0278, 0.999], ["Ga", 0.4336, 0.8115, 0.9817], ["Ga", 0.8078, 0.4366, 0.9952], ["O", 0.6485, 0.9166, 0.8735], ["O", 0.1681, 0.3173, 0.6996], ["Sr", 0.1418, 0.0851, 0.8992], ["Sr", 0.6985, 0.4419, 0.4272], ["O", 0.2703, 0.1522, 0.7567], ["Al", 0.8118, 0.6828, 0.4858], ["Sr", 0.4963, 0.8571, 0.608], ["Sr", 0.3623, 0.3607, 0.6773], ["N", 0.9141, 0.2636, 0.6311], ["Sr", 0.5207, 0.6718, 0.4453], ["Sr", 0.9159, 0.743, 0.7297], ["O", 0.2487, 0.2552, 0.4011], ["Sr", 0.1069, 0.001, 0.7836], ["Sr", 0.6716, 0.0034, 0.4182], ["O", 0.4473, 0.8723, 0.6711], ["N", 0.8557, 0.3507, 0.3918], ["N", 0.8408, 0.8683, 0.3945], ["Al", 0.6679, 0.9101, 0.5031], ["O", 0.3176, 0.4393, 0.961], ["O", 0.8757, 0.5088, 0.7233], ["O", 0.7097, 0.1013, 0.8236], ["N", 0.9766, 0.7801, 0.951], ["O", 0.7492, 0.955, 0.9562], ["N", 0.9769, 0.2342, 0.4867], ["Sr", 0.6247, 0.3695, 0.8506], ["Sr", 0.84, 0.8723, 0.8997], ["Al", 0.611, 0.058, 0.8567], ["Al", 0.4317, 0.1892, 0.8693], ["Sr", 0.3247, 0.6051, 0.5693], ["Al", 0.152, 0.1943, 0.7278], ["Sr", 0.2518, 0.0354, 0.415], ["Sr", 0.7629, 0.2336, 0.5037], ["Sr", 0.015, 0.7235, 0.4083], ["Sr", 0.9495, 0.0002, 0.4721], ["Sr", 0.9118, 0.8993, 0.5607], ["Sr", 0.7181, 0.921, 0.7861], ["N", 0.5264, 0.7476, 0.9473], ["Sr", 0.2601, 0.7758, 0.4841], ["Al", 0.0208, 0.7318, 0.5094], ["Sr", 0.3263, 0.6994, 0.6593], ["N", 0.4092, 0.8903, 0.3951], ["N", 0.5513, 0.5049, 0.899], ["N", 0.5876, 0.034, 0.7441], ["O", 0.7712, 0.6592, 0.8987], ["N", 0.4039, 0.591, 0.4997], ["Sr", 0.5126, 0.5315, 0.9643], ["Sr", 0.9063, 0.057, 0.7193], ["O", 0.0001, 0.3474, 0.8249], ["O", 0.8694, 0.8797, 0.681], ["N", 0.6492, 0.3829, 0.6228], ["Sr", 0.8404, 0.0522, 0.6342], ["Sr", 0.9907, 0.4761, 0.4764], ["O", 0.7327, 0.5186, 0.9576], ["Al", 0.8259, 0.3871, 0.6129], ["Sr", 0.5635, 0.1782, 0.641], ["Al", 0.6428, 0.3417, 0.5749], ["N", 0.1356, 0.6122, 0.5163], ["O", 0.1032, 0.0918, 0.8376], ["Sr", 0.2051, 0.2293, 0.4975], ["O", 0.3463, 0.1146, 0.4621], ["Al", 0.6302, 0.1694, 0.7211], ["Sr", 0.9648, 0.2084, 0.5674], ["Sr", 0.7406, 0.7392, 0.9699], ["Sr", 0.3701, 0.0444, 0.7023], ["N", 0.1344, 0.133, 0.9721], ["Al", 0.2538, 0.5122, 0.5004], ["O", 0.3991, 0.5076, 0.628], ["O", 0.9334, 0.7804, 0.6083], ["O", 0.7967, 0.3563, 0.5655], ["Sr", 0.8883, 0.3515, 0.771], ["Sr", 0.3245, 0.4431, 0.8925], ["Sr", 0.0335, 0.496, 0.6796], ["Sr", 0.1926, 0.7286, 0.9321], ["O", 0.2065, 0.4235, 0.4654], ["O", 0.6754, 0.7671, 0.4837], ["N", 0.8702, 0.7035, 0.5306], ["O", 0.71, 0.7478, 0.7432], ["N", 0.3252, 0.9238, 0.9636], ["N", 0.8862, 0.5231, 0.63], ["Sr", 0.6895, 0.5445, 0.7555], ["N", 0.59, 0.9231, 0.544], ["Sr", 0.2058, 0.9534, 0.5671], ["Al", 0.7098, 0.5178, 0.9106], ["N", 0.5816, 0.1752, 0.8892], ["Sr", 0.0239, 0.2548, 0.4216], ["Sr", 0.6489, 0.6583, 0.5449], ["O", 0.6401, 0.2098, 0.4046], ["Sr", 0.3318, 0.2301, 0.96], ["O", 0.1289, 0.0674, 0.6996], ["O", 0.7024, 0.2935, 0.7404], ["O", 0.13, 0.6076, 0.9798], ["Sr", 0.7604, 0.223, 0.9304], ["Sr", 0.9039, 0.1687, 0.8476], ["Al", 0.6566, 0.0474, 0.5696], ["O", 0.0295, 0.1925, 0.7561], ["Sr", 0.9161, 0.5151, 0.8497], ["O", 0.035, 0.5124, 0.4104], ["O", 0.5918, 0.6598, 0.6079], ["O", 0.4712, 0.481, 0.4114], ["O", 0.5002, 0.2257, 0.7001], ["N", 0.7151, 0.033, 0.4785], ["O", 0.7266, 0.1325, 0.6849], ["O", 0.3109, 0.2139, 0.8982], ["O", 0.2348, 0.7208, 0.4197], ["Sr", 0.7755, 0.3551, 0.6829], ["Sr", 0.2485, 0.4972, 0.4094], ["O", 0.8045, 0.0827, 0.5611], ["O", 0.7738, 0.5376, 0.4756], ["Sr", 0.1859, 0.2674, 0.8135], ["O", 0.1296, 0.6842, 0.6817], ["O", 0.0336, 0.039, 0.413], ["Sr", 0.451, 0.2749, 0.4327], ["N", 0.5363, 0.4587, 0.5612], ["Al", 0.5461, 0.5081, 0.61], ["N", 0.6519, 0.6383, 0.3938], ["Sr", 0.6406, 0.8884, 0.7], ["Sr", 0.9839, 0.5224, 0.9361], ["O", 0.8025, 0.4061, 0.8922], ["O", 0.3398, 0.2039, 0.6384], ["N", 0.0872, 0.8802, 0.5143], ["Sr", 0.1223, 0.183, 0.6458], ["O", 0.9254, 0.9198, 0.7659], ["O", 0.9511, 0.7183, 0.466], ["Sr", 0.5646, 0.719, 0.8851], ["O", 0.76, 0.484, 0.809], ["Sr", 0.5419, 0.9929, 0.9319], ["O", 0.645, 0.0066, 0.6139], ["O", 0.2977, 0.127, 0.5461], ["O", 0.141, 0.5632, 0.8956], ["O", 0.9278, 0.0737, 0.9047], ["O", 0.5839, 0.1945, 0.567], ["O", 0.5277, 0.3289, 0.4917], ["Sr", 0.9824, 0.6048, 0.5788], ["Al", 0.4641, 0.4433, 0.5174], ["Sr", 0.3687, 0.2789, 0.5807], ["Sr", 0.7828, 0.6995, 0.641], ["Sr", 0.4745, 0.1095, 0.5108], ["O", 0.4068, 0.3043, 0.8376], ["O", 0.2909, 0.7817, 0.6015], ["O", 0.4546, 0.0589, 0.8419], ["N", 0.9134, 0.3393, 0.9715], ["Sr", 0.4725, 0.1555, 0.7866], ["N", 0.6036, 0.1447, 0.9779], ["Sr", 0.0623, 0.8559, 0.65], ["O", 0.0501, 0.0312, 0.6037], ["O", 0.3074, 0.4037, 0.5317], ["Sr", 0.9582, 0.9928, 0.9668]]}, "structure_after_r2scan": {"lattice_angstrom": [[11.336, 0.0, 0.0], [0.0, 11.336, 0.0], [0.0, 0.0, 38.541]], "sites_fractional": [["Ga", 0.9539, 0.9733, 0.3745], ["Ga", 0.2483, 0.253, 0.3547], ["Ga", 0.9514, 0.4656, 0.3717], ["Ga", 0.2982, 0.7789, 0.3777], ["Ga", 0.4746, 0.9572, 0.3572], ["Ga", 0.7451, 0.2592, 0.3695], ["Ga", 0.539, 0.5472, 0.3701], ["Ga", 0.75, 0.7505, 0.372], ["As", 0.1127, 0.3842, 0.3294], ["As", 0.3805, 0.1213, 0.327], ["As", 0.1264, 0.8748, 0.3383], ["As", 0.3767, 0.6312, 0.3346], ["As", 0.6217, 0.3846, 0.3321], ["As", 0.8669, 0.121, 0.3337], ["As", 0.6341, 0.8692, 0.328], ["As", 0.8767, 0.6239, 0.3328], ["Ga", 0.9934, 0.2435, 0.2946], ["Ga", 0.2402, 0.9919, 0.2945], ["Ga", 0.0055, 0.7491, 0.2969], ["Ga", 0.2526, 0.5049, 0.2946], ["Ga", 0.5085, 0.2593, 0.2933], ["Ga", 0.7522, 0.0029, 0.2934], ["Ga", 0.498, 0.7482, 0.2938], ["Ga", 0.7513, 0.5012, 0.295], ["As", 0.125, 0.125, 0.2574], ["As", 0.375, 0.375, 0.2574], ["As", 0.125, 0.625, 0.2574], ["As", 0.375, 0.875, 0.2574], ["As", 0.625, 0.125, 0.2574], ["As", 0.875, 0.375, 0.2574], ["As", 0.625, 0.625, 0.2574], ["As", 0.875, 0.875, 0.2574], ["Ga", 0.0, 0.0, 0.2206], ["Ga", 0.25, 0.25, 0.2206], ["Ga", 0.0, 0.5, 0.2206], ["Ga", 0.25, 0.75, 0.2206], ["Ga", 0.5, 0.0, 0.2206], ["Ga", 0.75, 0.25, 0.2206], ["Ga", 0.5, 0.5, 0.2206], ["Ga", 0.75, 0.75, 0.2206], ["As", 0.125, 0.375, 0.1838], ["As", 0.375, 0.125, 0.1838], ["As", 0.125, 0.875, 0.1838], ["As", 0.375, 0.625, 0.1838], ["As", 0.625, 0.375, 0.1838], ["As", 0.875, 0.125, 0.1838], ["As", 0.625, 0.875, 0.1838], ["As", 0.875, 0.625, 0.1838], ["Ga", 0.0, 0.25, 0.1471], ["Ga", 0.25, 0.0, 0.1471], ["Ga", 0.0, 0.75, 0.1471], ["Ga", 0.25, 0.5, 0.1471], ["Ga", 0.5, 0.25, 0.1471], ["Ga", 0.75, 0.0, 0.1471], ["Ga", 0.5, 0.75, 0.1471], ["Ga", 0.75, 0.5, 0.1471], ["As", 0.125, 0.125, 0.1103], ["As", 0.375, 0.375, 0.1103], ["As", 0.125, 0.625, 0.1103], ["As", 0.375, 0.875, 0.1103], ["As", 0.625, 0.125, 0.1103], ["As", 0.875, 0.375, 0.1103], ["As", 0.625, 0.625, 0.1103], ["As", 0.875, 0.875, 0.1103], ["Ga", 0.9955, 0.9993, 0.0727], ["Ga", 0.251, 0.2506, 0.0751], ["Ga", 0.0035, 0.4976, 0.0731], ["Ga", 0.2499, 0.7504, 0.0723], ["Ga", 0.5007, 0.9963, 0.0741], ["Ga", 0.756, 0.2467, 0.0736], ["Ga", 0.4969, 0.509, 0.0723], ["Ga", 0.7471, 0.75, 0.0713], ["As", 0.1297, 0.3691, 0.0377], ["As", 0.3675, 0.1213, 0.0392], ["As", 0.1206, 0.8738, 0.0358], ["As", 0.3765, 0.637, 0.0323], ["As", 0.6398, 0.3878, 0.0368], ["As", 0.8752, 0.1236, 0.0343], ["As", 0.6071, 0.8701, 0.0337], ["As", 0.8779, 0.6141, 0.0337], ["Ga", 0.0276, 0.2427, 0.9954], ["Ga", 0.2316, 0.0084, 0.9964], ["Ga", 0.0228, 0.7242, 0.9963], ["Ga", 0.2415, 0.5029, 0.0006], ["Ga", 0.5416, 0.2171, 0.0165], ["Ga", 0.7035, 0.0264, 0.9997], ["Ga", 0.4388, 0.8074, 0.9847], ["Ga", 0.8118, 0.4368, 0.9953], ["O", 0.6426, 0.9146, 0.877], ["O", 0.1691, 0.3173, 0.7007], ["Sr", 0.1416, 0.0812, 0.9003], ["Sr", 0.6997, 0.4455, 0.4265], ["O", 0.2637, 0.1515, 0.7577], ["Al", 0.8115, 0.6822, 0.4853], ["Sr", 0.4996, 0.8603, 0.6072], ["Sr", 0.3631, 0.3627, 0.678], ["N", 0.9184, 0.2665, 0.6313], ["Sr", 0.5158, 0.6778, 0.4438], ["Sr", 0.9095, 0.7395, 0.7295], ["O", 0.2508, 0.2572, 0.4012], ["Sr", 0.1012, 0.0058, 0.7849], ["Sr", 0.6759, 0.0029, 0.4179], ["O", 0.4472, 0.8789, 0.671], ["N", 0.8583, 0.3515, 0.392], ["N", 0.8441, 0.8682, 0.3944], ["Al", 0.6704, 0.9097, 0.503], ["O", 0.319, 0.435, 0.9622], ["O", 0.8777, 0.5108, 0.7245], ["O", 0.7245, 0.0907, 0.8285], ["N", 0.9766, 0.7767, 0.9517], ["O", 0.7509, 0.9529, 0.9574], ["N", 0.9805, 0.2324, 0.4867], ["Sr", 0.6207, 0.3684, 0.8514], ["Sr", 0.8376, 0.8768, 0.9001], ["Al", 0.6129, 0.056, 0.8587], ["Al", 0.4314, 0.1861, 0.8693], ["Sr", 0.3263, 0.6045, 0.5694], ["Al", 0.1472, 0.1942, 0.7283], ["Sr", 0.2551, 0.0362, 0.4141], ["Sr", 0.7659, 0.2355, 0.5037], ["Sr", 0.0167, 0.7245, 0.4082], ["Sr", 0.952, 0.0004, 0.4714], ["Sr", 0.9111, 0.9007, 0.5597], ["Sr", 0.7201, 0.9231, 0.7875], ["N", 0.5262, 0.7439, 0.9486], ["Sr", 0.2605, 0.7766, 0.4843], ["Al", 0.0204, 0.7319, 0.5089], ["Sr", 0.3301, 0.7026, 0.6582], ["N", 0.4112, 0.8878, 0.3955], ["N", 0.5536, 0.5019, 0.9003], ["N", 0.5999, 0.0399, 0.7465], ["O", 0.7734, 0.6566, 0.8984], ["N", 0.4049, 0.5899, 0.5], ["Sr", 0.5145, 0.5274, 0.9648], ["Sr", 0.9029, 0.0529, 0.7198], ["O", 0.0013, 0.3571, 0.8255], ["O", 0.8673, 0.878, 0.6814], ["N", 0.6515, 0.384, 0.6231], ["Sr", 0.8431, 0.0561, 0.6339], ["Sr", 0.9923, 0.4765, 0.4758], ["O", 0.736, 0.5166, 0.9577], ["Al", 0.8296, 0.39, 0.613], ["Sr", 0.5664, 0.1804, 0.6421], ["Al", 0.6449, 0.343, 0.5752], ["N", 0.1354, 0.6123, 0.5162], ["O", 0.0983, 0.0973, 0.8393], ["Sr", 0.2072, 0.2293, 0.4976], ["O", 0.3483, 0.1127, 0.4624], ["Al", 0.632, 0.1751, 0.7223], ["Sr", 0.9691, 0.2094, 0.5674], ["Sr", 0.7441, 0.737, 0.9699], ["Sr", 0.3619, 0.0529, 0.6985], ["N", 0.1375, 0.131, 0.9731], ["Al", 0.2539, 0.5123, 0.5007], ["O", 0.401, 0.5078, 0.6289], ["O", 0.9363, 0.7835, 0.6077], ["O", 0.799, 0.3586, 0.5659], ["Sr", 0.8882, 0.3524, 0.7713], ["Sr", 0.3271, 0.4406, 0.8941], ["Sr", 0.0347, 0.4962, 0.6786], ["Sr", 0.2044, 0.7297, 0.9355], ["O", 0.2085, 0.4226, 0.466], ["O", 0.6749, 0.7671, 0.4832], ["N", 0.8691, 0.7045, 0.5302], ["O", 0.7038, 0.7456, 0.7437], ["N", 0.33, 0.9209, 0.9662], ["N", 0.8867, 0.5269, 0.6305], ["Sr", 0.6863, 0.5391, 0.7554], ["N", 0.5965, 0.9244, 0.5445], ["Sr", 0.2051, 0.953, 0.567], ["Al", 0.713, 0.5154, 0.911], ["N", 0.5792, 0.1744, 0.8907], ["Sr", 0.0267, 0.2543, 0.4213], ["Sr", 0.6469, 0.6563, 0.5437], ["O", 0.6424, 0.2093, 0.4048], ["Sr", 0.3362, 0.2252, 0.96], ["O", 0.1255, 0.0685, 0.6996], ["O", 0.6982, 0.3049, 0.7406], ["O", 0.1311, 0.6051, 0.9812], ["Sr", 0.7586, 0.2229, 0.9323], ["Sr", 0.9031, 0.1819, 0.8516], ["Al", 0.6601, 0.0498, 0.5702], ["O", 0.0234, 0.1916, 0.7562], ["Sr", 0.9059, 0.5219, 0.8492], ["O", 0.0373, 0.5132, 0.4103], ["O", 0.5904, 0.6607, 0.6075], ["O", 0.4724, 0.4815, 0.4111], ["O", 0.4987, 0.2256, 0.7016], ["N", 0.7195, 0.0337, 0.4789], ["O", 0.7285, 0.1394, 0.6859], ["O", 0.3101, 0.2084, 0.8982], ["O", 0.2375, 0.7202, 0.4196], ["Sr", 0.7793, 0.3584, 0.683], ["Sr", 0.2505, 0.4967, 0.4099], ["O", 0.808, 0.0854, 0.563], ["O", 0.7748, 0.5363, 0.4756], ["Sr", 0.185, 0.2703, 0.8148], ["O", 0.135, 0.6816, 0.6799], ["O", 0.0368, 0.0391, 0.4123], ["Sr", 0.4539, 0.2751, 0.4331], ["N", 0.5358, 0.4578, 0.5618], ["Al", 0.5471, 0.5082, 0.6101], ["N", 0.6516, 0.6407, 0.3938], ["Sr", 0.638, 0.8928, 0.7013], ["Sr", 0.99, 0.5242, 0.9357], ["O", 0.8032, 0.4031, 0.8918], ["O", 0.3413, 0.2018, 0.6401], ["N", 0.0875, 0.8796, 0.5141], ["Sr", 0.1219, 0.1835, 0.646], ["O", 0.9259, 0.9131, 0.7666], ["O", 0.9512, 0.7162, 0.4657], ["Sr", 0.5638, 0.7162, 0.8865], ["O", 0.754, 0.4811, 0.8094], ["Sr", 0.5406, 0.9889, 0.9336], ["O", 0.6471, 0.0097, 0.6146], ["O", 0.2997, 0.1268, 0.5469], ["O", 0.1555, 0.5691, 0.8976], ["O", 0.9283, 0.075, 0.9072], ["O", 0.5866, 0.1955, 0.5674], ["O", 0.5255, 0.3261, 0.4927], ["Sr", 0.981, 0.6061, 0.5781], ["Al", 0.464, 0.4425, 0.5178], ["Sr", 0.3711, 0.2781, 0.5813], ["Sr", 0.7825, 0.7042, 0.6396], ["Sr", 0.4765, 0.1106, 0.5111], ["O", 0.4059, 0.3031, 0.838], ["O", 0.2955, 0.7842, 0.6006], ["O", 0.46, 0.0583, 0.8414], ["N", 0.9177, 0.3403, 0.9716], ["Sr", 0.4647, 0.1526, 0.7855], ["N", 0.6043, 0.1428, 0.9792], ["Sr", 0.0619, 0.855, 0.6501], ["O", 0.052, 0.0328, 0.6042], ["O", 0.3064, 0.4043, 0.5327], ["Sr", 0.9609, 0.99, 0.9682]]}, "definitions": "The barrier for holes is the channel's valence edge less the insulator's, and that for electrons is the insulator's conduction edge less the channel's. By our own rule, the glass's valence edge passes over one filled level for every 20 anions, which in oxides usually puts it 0.2 to 0.7 eV under the highest, and with nitrogen can put it further. Its conduction edge passes over up to as many empty levels that are spread over fewer than ten atoms.", "notes_on_the_results": {"why_null": "Most of this design's stacks have no gap, so charge can cross their interfaces and pin the line-up. The mean barriers are left null, as are those of each stack with no gap."}, "run_times": ["r²SCAN and HSE06 on the channel's crystal in our DFT code (8 atoms): 46 s on 16 vCPUs (Intel Xeon).", "melt, quench and vibrations of the glass with PET-MAD, 6 runs (108 atoms): 1,659 to 2,059 s each on 4 vCPUs (AMD EPYC).", "r²SCAN relaxation of the glass in our DFT code, 5 runs (108 atoms): 147 to 1,600 s each on 16 vCPUs (AMD EPYC, Intel Xeon).", "levels of the glass in our DFT code, once with HSE06 and twice with dielectric-dependent PBE0, 5 runs (108 atoms): 513 to 756 s each on 16 vCPUs (Intel Xeon).", "r²SCAN relaxation of the glass in our DFT code, with no result: 1,129 s on 16 vCPUs (Intel Xeon).", "melt and quench of the insulator on the channel with PET-MAD, 10 runs (235 atoms): 746 to 1,341 s each on 16 vCPUs (AMD EPYC, Intel Xeon).", "r²SCAN relaxation of the stack in our DFT code, 10 runs (235 atoms): 489 to 1,813 s each on 16 vCPUs (AMD EPYC, Intel Xeon)."]}